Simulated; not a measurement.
{"formula": "Cu2CdGeSe3S", "space_group": "Cm", "property": "point defect", "of": {"defect": "Se vacancy", "site": ["Se", "2a", 0.6307, 0, 0.2102]}, "method": {"name": "r²SCAN supercell at one k-point, searched from several starting structures in PBEsol, corrected for its size, and set against HSE06's band edges", "program": "VASP 6.6.1, with our DFT code for the band edges and the permittivity, and pydefect 0.10.1 for the correction", "known_error": "Seven anion vacancies' levels were 0.6 eV from measured ones on average; formation energies were 0.5 eV off for Schottky and Frenkel pairs, nearly all in halides, and a like calculation of neutral oxygen vacancies was 0.8 eV off."}, "notes": ["The remaining notes are on the crystal's structure and ground state.", "r²SCAN puts Cu's and Ag's filled d levels too high, so such a compound's gap is typically 0.6 to 1.1 eV too narrow, and can close."], "caution": "Some of these results are doubtful; see the notes after them.", "structure": {"cell": {"a": 8.054, "b": 8.074, "c": 6.76, "beta": 126.05}, "sites": [["Cu", "4b", 0, 0.2356, 0], ["Cd", "2a", 0.4869, 0, 0.4781], ["Ge", "2a", 0.9993, 0, 0.4831], ["Se", "2a", 0.6307, 0, 0.2102], ["Se", "4b", 0.1311, 0.2315, 0.757], ["S", "2a", 0.0929, 0, 0.2239]], "relaxed_in": "r²SCAN", "starting_structure": "a calculated one from the Open Quantum Materials Database"}, "values": {"host_band_gap_eV": 1.02, "stable_charges": [0], "further_charges_may_be_stable": true, "transition_levels": [], "formation_energy_with_fermi_level_at_valence_band_top_eV": {"0": 1.62}, "formation_energy_with_fermi_level_in_mid_gap_eV": 1.62, "growth_for_these_energies": {"favours_the_defect": "most", "chemical_potentials_from_elements_at_0_K_eV": {"Se": -0.48}, "in_equilibrium_with": ["the phases into which the crystal would decompose, in its place", "elemental Ge", "solid GeSe₂ from the Materials Project"]}}, "ground_state": {"method": "r²SCAN", "program": "our DFT code", "energy_above_hull_meV_per_atom": 9, "magnetic_order": "none"}, "notes_on_the_results": {"notes": ["Charges from +2 to 0 were calculated, in a supercell of 48 atoms whose images lie 10.5 Å apart. There, at one mean-value k-point, away from Γ, VASP relaxed seven defect structures with PBEsol, and then, with r²SCAN, the best at each charge that the defect held. A relaxation stops, often at its first step in the second functional, once it is predicted to gain under 4 meV more in the first or 8 meV in the second, and that gain is counted. One that runs out of steps may have up to 50 meV left. The size correction (after Kumagai and Oba) uses a static permittivity of 11.6 to 12.0 by axis, from our DFT code's perturbation theory with r²SCAN. That functional gives this crystal a direct gap of only 0.30 eV, so the permittivity is a rough one, from a coarse k-mesh that avoids the points of high symmetry. Of two sites it is on the one that is lowest at a charge of +2, by 0.08 eV in PBEsol. Its other charges were started only there, and on another site its levels may differ.", "Aligned by the mean electrostatic potential, HSE06's valence-band top lies 0.56 eV below r²SCAN's, and its conduction-band bottom 0.15 eV above r²SCAN's, whose gap is 0.31 eV with the supercell's settings. Unless it is said below, a deep level stays put while those edges move, so its depth changes by that edge's shift.", "The defect is neutral at every Fermi level, with no level in the gap.", "At a charge of 0, its nearest Ge (at first 2.40 Å away) moves about 0.45 Å inwards, its 2 nearest Cu (at first 2.43 Å away) move about 0.55 Å outwards, and its nearest Cd (at first 2.66 Å away) moves about 0.45 Å outwards.", "These energies put the crystal 9 meV per atom above its competing phases of other formulas, which is within the functional's error, so it is taken as level with them, which narrows the chemical potentials' range or fixes them.", "No run was made at a negative charge, since the search stops where PBEsol shows no level of the defect's own for more electrons, so such a state isn't ruled out."]}, "run_times": {"this_property": ["Our DFT code, r²SCAN single point (8 atoms, 60 k-points): 16 s on 4 vCPUs (Intel Xeon Platinum 8175M).", "Our DFT code, HSE06 single point with band energies (8 atoms, 80 k-points, bands at 1 k-point): 80 s on 16 vCPUs (AMD EPYC).", "Our DFT code, r²SCAN single point with band energies (8 atoms, 5×5×5 k-mesh, bands at 4 k-points): 15 s on 4 vCPUs (AMD EPYC).", "Our DFT code, r²SCAN DFPT permittivity and Born charges with their ground state (8 atoms, 48 k-points): 2.5 min on 16 vCPUs (AMD EPYC).", "Our DFT code, r²SCAN DFPT Γ-point phonons with their ground state (8 atoms, 48 k-points): 15 min on 16 vCPUs (AMD EPYC).", "pydefect, finite-size charge corrections, 4 runs: 2 s each on 4 vCPUs (AMD EPYC), summing to 8 s.", "Its runs, timed or not, include those on the perfect crystal, and any on an element, but not those behind its hull of competing phases."]}}